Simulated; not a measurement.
{"material": "amorphous SiO₂/largely crystalline HfO₂ with an oxide layer of 75% B and 25% La", "family": "dipole layers between amorphous silica and largely crystalline hafnia", "design": {"dopant": "B", "codopant": "La", "share": 25}, "added_cations_1e14_per_cm2": {"B": 5.44, "La": 1.81}, "method": "Learned potentials made this structure. NEP89 quenched the two films, and PET-MAD relaxed them, and then, with every mass set to 25 u, melted the middle of the stack at 5000 K, held it at 3200 K for 4.5 ps, cooled it to 1400 K in 9 ps and then to 100 K, and relaxed it. r²SCAN at 500 eV (PAW, Γ point, dipole correction) then relaxed it for up to 12 steps, towards 0.12 eV/Å. Atoms tagged 0 stayed where the potentials put them, and those tagged 2 moved as one body. The undoped stacks' and crystalline oxides' values were calculated beforehand in the DFT code, with the same PAW files. A threshold shift is the vacuum step of a blank, which is the same stack with a layer of HfO₂, less this stack's.", "check_against_measurements": "This method missed its check: for six elements, differences between mean shifts were 0.32 V off, where 0.25 was allowed and predicting no change gives 0.44. That supports a large change's direction, and not its size. The other quantities are unchecked.", "limits": "There is no silicon channel, gate metal or fixed charge, and the layer was put at the interface by hand. The potentials have no explicit long-range electrostatics. PET-MAD's energies favour large dipoles more than r²SCAN's do, so it probably exaggerates differences between layers. The slab's free faces can set its gap. The melt's height is fixed by an assumed volume for each oxide, which the added thickness mostly repeats.", "note": "This is one small glass. Its step scatters from glass to glass by 0.6 to 1.2 V, depending on the layer, so only the mean of many is a prediction. A state's shares are as the DFT code divides it among the atoms, and another division would give other shares.", "zero_of_the_shifts": "The blank only adds HfO₂ to HfO₂, which should shift nothing, yet its vacuum step lies 0.26 ± 0.05 V from that of the stack with no layer, for an unknown cause. So the zero of these shifts is unsure by about that much, and those from the blank were mostly more negative than the measured ones.", "threshold_shift_of_all_cells_V": {"mean": -0.348, "standard_error": 0.078, "cells": 126, "mean_from_the_stack_with_no_layer": -0.085}, "r2SCAN": {"vacuum_step_hafnia_less_silica_eV": -0.812, "slab_gap_eV": 4.076, "highest_filled_state_shares": {"O": 0.96, "Si": 0.0, "Hf": 0.04, "B": 0.0, "La": 0.0}, "lowest_empty_state_shares": {"O": 0.37, "Si": 0.01, "Hf": 0.57, "B": 0.03, "La": 0.01}, "threshold_shift_V": -1.043, "largest_force_left_eV_per_angstrom": 0.084, "dopants": {"B": {"effective_coordination_number": 2.97, "oxygen_bond_angstrom": 1.367, "share_of_its_oxygens_on_Si": 0.18, "share_of_its_oxygens_on_Hf": 0.76}, "La": {"effective_coordination_number": 4.92, "oxygen_bond_angstrom": 2.381, "share_of_its_oxygens_on_Si": 0.33, "share_of_its_oxygens_on_Hf": 0.67}}, "Si_O_Si_bridges": 44, "oxygens_on_one_Si": 8, "O_O_bonds": 0}, "structure_from_the_learned_potentials": {"cell_angstrom": [10.5, 10.5, 29.0], "elements": "O O O O O O O O O O Si O O Si O Si O Si Si Si O O Si O Si Si O O O O O O O O O Si Si Si Si O O O O Si Si Si Si O O O O O O Si O Si Si Si O Si Si O O O Si O O O O O O O Hf O O Hf O O O Hf Hf O Hf O Hf Hf Hf Hf O Hf O O Hf O O O Hf Hf Hf O O O O O O O O O O O O Hf Hf O Hf Hf O O O Hf O O Hf O O O O O Hf O O O O O O Hf O O Hf O O O O Hf O B O O La O B O B O O O O B O O B B La O", "tags": "00000010100110011001011100111000000101111111001101010010101110101011111111121122221111221121212211222221111222121122121111112121212212212211222211111111111111111111", "positions_angstrom": [[5.554, 1.892, 6.383], [6.562, 4.452, 5.875], [10.26, 9.547, 7.82], [0.335, 1.472, 8.939], [4.855, 10.169, 7.748], [3.696, 0.195, 5.407], [0.474, 3.699, 12.961], [0.95, 10.071, 5.494], [1.014, 8.221, 12.483], [6.982, 8.707, 7.848], [5.445, 3.518, 6.677], [6.338, 7.225, 12.534], [4.522, 1.149, 11.561], [2.313, 3.588, 6.311], [0.058, 5.784, 8.086], [3.563, 7.156, 9.743], [1.993, 5.769, 12.686], [0.138, 5.9, 6.472], [1.889, 1.726, 8.543], [5.69, 8.21, 13.671], [4.656, 7.613, 8.653], [2.729, 8.395, 10.365], [0.997, 6.854, 13.38], [7.996, 3.761, 9.836], [2.177, 0.62, 5.867], [10.296, 10.442, 9.149], [9.328, 3.828, 15.092], [7.071, 5.733, 18.298], [8.963, 2.006, 11.556], [8.821, 9.131, 5.79], [3.919, 3.954, 6.219], [5.776, 3.847, 8.267], [0.394, 7.495, 6.122], [2.238, 0.575, 7.475], [6.264, 9.827, 5.607], [5.49, 10.366, 11.53], [7.304, 8.705, 6.235], [3.003, 1.697, 11.438], [0.966, 5.855, 9.42], [10.102, 6.087, 13.711], [8.803, 0.048, 9.789], [6.438, 5.666, 10.307], [4.19, 6.492, 11.06], [1.614, 4.319, 11.969], [7.601, 5.665, 6.317], [6.919, 4.729, 9.071], [8.543, 0.419, 11.364], [4.421, 7.56, 14.438], [7.612, 5.646, 7.94], [2.519, 6.146, 9.016], [9.173, 5.46, 5.871], [9.356, 10.056, 12.402], [2.057, 3.175, 7.858], [10.387, 9.056, 6.278], [0.684, 9.796, 10.315], [5.102, 0.3, 6.263], [5.619, 6.067, 11.643], [5.566, 8.991, 8.613], [0.961, 4.62, 10.492], [1.194, 8.4, 10.855], [8.03, 3.303, 11.398], [7.103, 7.134, 5.78], [5.073, 9.492, 12.846], [1.957, 2.213, 5.445], [9.698, 4.491, 13.607], [1.336, 4.87, 5.961], [5.538, 9.479, 10.158], [8.527, 4.417, 12.497], [2.863, 3.308, 11.854], [0.393, 7.143, 10.234], [2.799, 1.637, 9.834], [6.985, 0.368, 11.707], [6.608, 3.97, 19.596], [2.26, 2.379, 17.164], [9.369, 9.736, 17.923], [1.376, 7.158, 22.061], [6.533, 9.226, 19.188], [8.517, 4.098, 20.023], [8.376, 5.793, 23.536], [10.126, 4.493, 23.165], [4.879, 1.909, 22.064], [4.879, 5.79, 23.533], [9.86, 5.363, 19.555], [8.27, 1.334, 19.891], [0.518, 3.767, 16.432], [0.053, 8.252, 18.822], [6.624, 9.742, 23.163], [6.629, 4.497, 23.164], [2.465, 0.352, 15.749], [6.457, 0.66, 19.139], [6.625, 8.27, 21.771], [2.748, 3.648, 19.33], [1.375, 1.908, 22.065], [8.997, 7.188, 19.723], [1.375, 8.598, 23.586], [8.374, 0.54, 23.54], [8.096, 2.078, 16.41], [10.045, 0.776, 19.205], [10.124, 9.744, 23.164], [3.127, 3.019, 21.779], [10.126, 3.02, 21.777], [8.373, 8.599, 23.583], [4.88, 3.35, 23.59], [1.572, 7.451, 14.834], [4.808, 2.501, 16.14], [0.65, 4.086, 18.527], [6.827, 2.748, 17.987], [4.873, 0.54, 23.536], [10.126, 8.269, 21.774], [3.126, 8.271, 21.774], [4.858, 4.544, 18.76], [8.376, 7.158, 22.058], [3.228, 5.719, 19.408], [10.083, 8.718, 15.237], [4.875, 7.158, 22.059], [3.127, 4.493, 23.166], [1.058, 2.068, 19.792], [1.377, 5.789, 23.534], [3.089, 6.268, 17.584], [5.966, 7.574, 18.403], [1.262, 6.675, 19.776], [9.673, 2.108, 17.503], [3.355, 6.265, 15.683], [4.59, 4.764, 15.432], [8.377, 3.35, 23.59], [4.617, 0.689, 18.104], [10.124, 5.741, 21.578], [0.846, 9.792, 19.569], [8.376, 1.907, 22.065], [5.263, 2.247, 19.936], [1.376, 3.347, 23.593], [3.119, 0.492, 21.579], [8.781, 0.663, 15.198], [3.126, 5.742, 21.579], [10.122, 0.491, 21.58], [4.186, 2.647, 18.09], [4.876, 8.598, 23.587], [6.623, 0.492, 21.579], [8.292, 9.38, 16.071], [4.812, 8.16, 16.995], [1.373, 0.539, 23.538], [6.628, 5.742, 21.576], [6.629, 3.02, 21.776], [3.125, 9.745, 23.164], [5.318, 4.887, 12.707], [1.484, 3.198, 19.192], [1.736, 4.967, 15.611], [4.732, 6.994, 19.893], [4.693, 10.187, 16.004], [0.882, 7.873, 17.056], [0.629, 8.026, 15.766], [2.0, 0.865, 12.329], [5.025, 3.5, 15.242], [6.516, 3.037, 11.898], [0.94, 2.11, 15.322], [7.855, 7.505, 17.055], [5.814, 3.09, 14.161], [5.878, 3.674, 12.913], [7.083, 0.368, 17.024], [9.342, 5.592, 17.5], [1.953, 1.547, 16.073], [8.141, 6.252, 17.563], [0.438, 0.228, 13.782], [6.739, 8.868, 14.775]]}, "structure_after_r2SCAN": {"cell_angstrom": [10.5, 10.5, 29.0], "elements": "O O O O O O O O O O Si O O Si O Si O Si Si Si O O Si O Si Si O O O O O O O O O Si Si Si Si O O O O Si Si Si Si O O O O O O Si O Si Si Si O Si Si O O O Si O O O O O O O Hf O O Hf O O O Hf Hf O Hf O Hf Hf Hf Hf O Hf O O Hf O O O Hf Hf Hf O O O O O O O O O O O O Hf Hf O Hf Hf O O O Hf O O Hf O O O O O Hf O O O O O O Hf O O Hf O O O O Hf O B O O La O B O B O O O O B O O B B La O", "tags": "00000010100110011001011100111000000101111111001101010010101110101011111111121122221111221121212211222221111222121122121111112121212212212211222211111111111111111111", "positions_angstrom": [[5.554, 1.892, 6.383], [6.562, 4.452, 5.875], [10.26, 9.547, 7.82], [0.335, 1.472, 8.939], [4.855, 10.169, 7.748], [3.696, 0.195, 5.407], [0.526, 3.634, 12.855], [0.95, 10.071, 5.494], [1.046, 8.177, 12.444], [6.982, 8.707, 7.848], [5.445, 3.518, 6.677], [6.412, 7.177, 12.465], [4.598, 1.118, 11.555], [2.313, 3.588, 6.311], [0.058, 5.784, 8.086], [3.578, 7.126, 9.736], [2.061, 5.71, 12.602], [0.138, 5.9, 6.472], [1.889, 1.726, 8.543], [5.808, 8.146, 13.625], [4.656, 7.613, 8.653], [2.759, 8.362, 10.371], [1.055, 6.787, 13.296], [8.057, 3.757, 9.742], [2.177, 0.62, 5.867], [10.296, 10.442, 9.149], [9.384, 3.719, 14.949], [7.391, 5.593, 18.045], [8.995, 1.969, 11.503], [8.821, 9.131, 5.79], [3.919, 3.954, 6.219], [5.776, 3.847, 8.267], [0.394, 7.495, 6.122], [2.238, 0.575, 7.475], [6.264, 9.827, 5.607], [5.549, 10.323, 11.542], [7.304, 8.705, 6.235], [3.083, 1.663, 11.384], [0.991, 5.83, 9.395], [10.164, 6.014, 13.619], [8.805, 0.017, 9.785], [6.477, 5.657, 10.298], [4.213, 6.438, 11.041], [1.676, 4.26, 11.89], [7.601, 5.665, 6.317], [6.919, 4.729, 9.071], [8.588, 0.375, 11.37], [4.59, 7.445, 14.434], [7.612, 5.646, 7.94], [2.54, 6.13, 8.987], [9.173, 5.46, 5.871], [9.46, 10.013, 12.35], [2.057, 3.175, 7.858], [10.387, 9.056, 6.278], [0.727, 9.772, 10.263], [5.102, 0.3, 6.263], [5.646, 6.028, 11.62], [5.566, 8.991, 8.613], [1.004, 4.566, 10.426], [1.215, 8.379, 10.824], [8.089, 3.27, 11.287], [7.103, 7.134, 5.78], [5.114, 9.419, 12.836], [1.957, 2.213, 5.445], [9.75, 4.421, 13.492], [1.336, 4.87, 5.961], [5.593, 9.467, 10.158], [8.569, 4.382, 12.394], [2.94, 3.27, 11.796], [0.424, 7.106, 10.224], [2.859, 1.615, 9.788], [7.043, 0.306, 11.779], [6.886, 3.901, 19.395], [2.516, 2.323, 17.012], [9.614, 9.684, 17.765], [1.661, 7.088, 21.835], [7.03, 9.182, 19.094], [8.79, 4.045, 19.841], [8.66, 5.722, 23.311], [10.411, 4.423, 22.94], [5.163, 1.839, 21.838], [5.163, 5.72, 23.308], [10.134, 5.288, 19.352], [8.545, 1.327, 19.683], [0.596, 3.705, 16.31], [0.307, 8.224, 18.684], [6.909, 9.672, 22.937], [6.914, 4.426, 22.938], [2.593, 0.266, 15.648], [6.733, 0.581, 18.97], [6.909, 8.199, 21.546], [3.027, 3.634, 19.128], [1.66, 1.837, 21.84], [9.219, 7.094, 19.508], [1.66, 8.528, 23.36], [8.659, 0.47, 23.315], [8.27, 2.008, 16.203], [10.312, 0.739, 18.999], [10.409, 9.674, 22.938], [3.412, 2.949, 21.554], [10.411, 2.949, 21.552], [8.658, 8.529, 23.358], [5.164, 3.279, 23.365], [1.713, 7.337, 14.716], [5.073, 2.235, 15.954], [0.914, 4.014, 18.346], [7.031, 2.68, 17.776], [5.157, 0.47, 23.31], [10.411, 8.199, 21.548], [3.411, 8.2, 21.548], [5.135, 4.497, 18.566], [8.66, 7.087, 21.833], [3.53, 5.705, 19.168], [10.276, 8.645, 15.14], [5.16, 7.088, 21.834], [3.412, 4.423, 22.94], [1.363, 2.006, 19.576], [1.662, 5.718, 23.309], [3.408, 6.285, 17.319], [6.432, 7.529, 18.338], [1.539, 6.631, 19.57], [9.855, 2.058, 17.31], [3.461, 6.028, 15.444], [4.674, 4.483, 15.353], [8.662, 3.28, 23.365], [4.86, 0.614, 18.014], [10.408, 5.67, 21.353], [1.13, 9.769, 19.364], [8.661, 1.837, 21.84], [5.535, 2.21, 19.747], [1.66, 3.277, 23.368], [3.403, 0.421, 21.354], [8.962, 0.569, 15.038], [3.411, 5.672, 21.354], [10.406, 0.421, 21.355], [4.461, 2.578, 17.922], [5.16, 8.528, 23.361], [6.908, 0.422, 21.354], [8.467, 9.298, 15.956], [5.341, 8.253, 17.007], [1.658, 0.469, 23.312], [6.912, 5.671, 21.35], [6.914, 2.95, 21.551], [3.409, 9.675, 22.938], [5.379, 4.83, 12.674], [1.784, 3.136, 18.972], [1.822, 4.849, 15.424], [5.04, 6.944, 19.684], [4.847, 10.114, 15.911], [1.12, 7.803, 16.938], [0.819, 7.947, 15.66], [2.086, 0.811, 12.253], [5.212, 3.278, 15.098], [6.547, 3.039, 11.708], [1.118, 2.062, 15.203], [8.206, 7.382, 16.842], [6.034, 2.988, 14.01], [5.979, 3.623, 12.791], [7.304, 0.293, 16.881], [9.647, 5.427, 17.234], [2.135, 1.494, 15.95], [8.448, 6.104, 17.305], [0.577, 0.152, 13.742], [6.902, 8.806, 14.65]]}, "run_times": ["melt and quench of 2 cells with the learned potential PET-MAD, 64 runs (164 atoms): 2,804 to 8,060 s each on 4 vCPUs (AMD EPYC, Intel Xeon).", "r²SCAN relaxation, 128 runs (164 atoms): 140 to 1,223 s each on 16 vCPUs (AMD EPYC, Intel Xeon).", "HSE06 single point, 4 runs (164 atoms): 433 to 554 s each on 16 vCPUs (AMD EPYC)."]}